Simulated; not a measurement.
{"formula": "Ba2CoF6", "space_group": "P-1", "property": "Bader charges", "method": {"name": "r²SCAN+U (U = 2.3 eV on Co), with Bader's analysis of the density", "program": "our DFT code", "known_error": "In our tests on over 100 crystals, our DFT code's and VASP's mean charges of an element differed by 0.01 e in the median, and by about 0.3 e at most, in perchlorates, where our DFT code's match a calculation with all the electrons."}, "notes": ["A Bader charge is not an oxidation state: in a salt it's usually smaller, and in an alloy it also counts how the atoms share the space.", "Our own script averages the atoms' charges, and gives any maximum of the density on a bond between two like atoms of a non-metal or metalloid to those atoms.", "The remaining notes are on the crystal's structure and ground state.", "The crystal's structure is within 0.1 Å of space group Cmce.", "In our tests on five chlorides and bromides, the gap in r²SCAN with a U was up to 1.5 eV too narrow. We have tested no fluoride, whose gap may be several eV too narrow.", "r²SCAN+U can choose the wrong magnetic order, or give one to a crystal that really has none.", "With a U, an order of the d orbitals can distort a crystal far more than it really does."], "structure": {"cell": {"a": 5.771, "b": 5.772, "c": 8.658, "alpha": 109.36, "beta": 90.04, "gamma": 90.17}, "sites": [["Ba", "2i", 0.0014, 0.3468, 0.6961], ["Ba", "2i", 0.4995, 0.1516, 0.3018], ["Co", "1a", 0, 0, 0], ["Co", "1e", 0.5, 0.5, 0], ["F", "2i", 0.0017, 0.1195, 0.2403], ["F", "2i", 0.1982, 0.6982, 0], ["F", "2i", 0.2499, 0.5017, 0.4997], ["F", "2i", 0.2505, 0.0013, 0.5001], ["F", "2i", 0.3055, 0.1931, 0.9974], ["F", "2i", 0.4994, 0.3816, 0.7599]], "relaxed_in": "r²SCAN+U (U = 2.3 eV on Co)", "starting_structure": "a guess, made by putting other elements into another crystal's structure, and relaxing or resizing it with learned potentials"}, "values": {"mean_charges_e": {"Ba": 1.72, "Co": 1.52, "F": -0.83}, "mean_basin_volumes_Å3": {"Ba": 22.9, "Co": 9.0, "F": 13.5}}, "ground_state": {"method": "r²SCAN+U", "program": "our DFT code", "energy_above_hull_meV_per_atom": 2, "magnetic_order": "ferrimagnetic"}, "notes_on_the_results": {"notes": ["The remaining notes are on the crystal's structure and ground state.", "The crystal's relaxation began in space group Cmce with 18 atoms in the primitive cell, and didn't keep that symmetry.", "Its opposed Co moments are equal, as in an antiferromagnet, and it counts as ferrimagnetic only because no symmetry relates their sites."]}, "run_times": {"this_property": ["Our DFT code, r²SCAN+U single point with Bader charges (18 atoms, 160 k-points, spin-polarised): 52 s on 16 vCPUs (AMD EPYC)."]}}